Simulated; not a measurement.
{"formula": "MgGa2GeN4", "space_group": "I-42m", "property": "point defect", "of": {"defect": "Si on Ga's site"}, "method": {"name": "HSE06 supercell at one k-point, with the atoms held where r²SCAN left them after a search in PBEsol, and corrected for its size", "program": "VASP 6.6.1, with our DFT code for the band gap and the permittivities, and pydefect 0.10.1 for the correction", "known_error": "Twenty donors' levels were 0.13 eV from measured ones on average, but the eight deeper than 0.1 eV were 0.3 off and the worst 1.2."}, "notes": ["Charges from +1 to −1 were calculated, in a supercell of 80 atoms whose images lie 9.9 Å apart. There, at one mean-value k-point, away from Γ, VASP relaxed ten defect structures with PBEsol, and then, with r²SCAN, the best at each charge that the defect held. A relaxation stops, often at its first step in the second functional, once it is predicted to gain under 4 meV more in the first or 8 meV in the second, and that gain is counted. One that runs out of steps may have up to 50 meV left. The size correction (after Kumagai and Oba) uses a static permittivity of 9.1 to 9.7 by axis.", "Only the nearest neighbours are listed, so longer bonds may be left out.", "The remaining notes are on the crystal's structure and ground state.", "The gap in r²SCAN is typically 20 to 30% too narrow, by our tests."], "caution": "Some of these results are doubtful; see the notes after them.", "structure": {"cell": {"a": 4.574, "c": 8.815}, "sites": [["Mg", "2a", 0, 0, 0], ["Ga", "4d", 0, 0.5, 0.25], ["Ge", "2b", 0, 0, 0.5], ["N", "8i", 0.2319, 0.2319, 0.3742]], "relaxed_in": "r²SCAN", "starting_structure": "a calculated one from the Alexandria database"}, "values": {"host_band_gap_eV": 3.43, "stable_charges": [1, 0], "transition_levels": [{"charges": "+1/0", "above_valence_band_eV": 3.39, "below_conduction_band_eV": 0.03, "kind": "shallow donor"}]}, "ground_state": {"method": "r²SCAN", "program": "our DFT code", "energy_above_hull_meV_per_atom": 24, "magnetic_order": "none"}, "notes_on_the_results": {"notes": ["VASP then ran HSE06 on two of the defect's structures and on the perfect cell, with the atoms held. Those are the states that were stable in r²SCAN or might become so, and the hybrid hasn't tested any other charge. The valence-band top is the perfect cell's highest level, moved by r²SCAN's step from its k-point to the true top, and the gap of 3.4 eV is HSE06's by our DFT code.", "As the Fermi level rises through the gap, the defect's charge goes from +1 to 0. (+1/0) is shallow: no deeper state of its electron was found, and a hydrogen-like model with a calculated band mass of 0.21 free-electron masses binds it by roughly 0.034 eV. No negative state was found to be stable in the gap.", "Counting from the valence-band top, the study from r²SCAN's energies, in the same gap, has (+1/0) shallow, about 0.034 eV from the conduction-band bottom by a hydrogen-like model.", "At a charge of +1, it has 4 N at 1.77 Å, where Ga had 4 N at 1.96 Å.", "In HSE06 some of the charge is in a band at a charge of 0, so that state is left out.", "At a charge of −1 the extra electrons spread widely from each of the search's usual starting structures that settled in PBEsol, whose conduction band lies too low. So three distorted starting structures were relaxed again at a k-point where that band lies 1.00 eV higher. The lowest structure that kept those electrons localised was relaxed in r²SCAN at the usual k-point, but gave no such state there. A DX centre isn't ruled out.", "These further numbers aren't settled. A state at a charge of 0 isn't counted, since some of the charge is in a band. If it is counted, then by HSE06's own states, at +1 and 0, (+1/0) lies 0.51 eV inside the conduction band. The energy of so spread an electron depends on the cell. At its one k-point, the perfect crystal's lowest empty level lies 0.91 eV above the conduction-band bottom, and the electron gains up to 0.14 eV by exchange with itself.", "A shallow level's depth isn't the hybrid's own, since the model takes its mass and permittivity from the study in r²SCAN. HSE06 often makes so wide a gap too narrow, by a few tenths of an eV or, in the widest, by over 2 eV, so levels may lie further from one edge or both than is given, and one just inside the true gap may be missed."]}, "run_times": {"this_property": ["Our DFT code, r²SCAN single point (8 atoms, 5×5×5 k-mesh): 6 s on 4 vCPUs (AMD EPYC).", "Our DFT code, HSE06 single point with band energies (8 atoms, 5×5×5 k-mesh, bands at 1 k-point): 22 s on 16 vCPUs (AMD EPYC).", "Our DFT code, r²SCAN single point with band energies (8 atoms, 245 k-points, bands at 4 k-points): 7 s on 4 vCPUs (AMD EPYC).", "Our DFT code, r²SCAN DFPT Γ-point phonons, permittivity and Born charges with their ground state (8 atoms, 147 k-points, further k-points of its own for the field's response): 18 s on 16 vCPUs (AMD EPYC).", "pydefect, finite-size charge corrections, 11 runs: 2 to 3 s each on 4 vCPUs (AMD EPYC), summing to 27 s.", "Its runs, timed or not, include those on the perfect crystal, and the semilocal search for the defect's structures."]}}